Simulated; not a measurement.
{"formula": "Hf3CoNi2Al3", "space_group": "P-62m", "property": "optical response and colour of a metal", "method": {"name": "r²SCAN", "program": "dft", "known_error": "In our tests on 21 metals, its reflectance near 633 nm missed the measured one by 4 percentage points in the median, but by 19 to 28 in copper, TiN and AuAl₂, and in an earlier test by 38 in VN."}, "notes": ["The spectrum is that of independent particles, without local fields or spin–orbit coupling. The free electrons' damping isn't calculated, but taken as 0.1 eV. The transitions between bands are smeared by 0.1 eV, and their lifetimes, which would smooth peaks and dips, are left out.", "A reflectance is a flat surface's at normal incidence, and the colour is that of its mirror reflection in daylight. They and ε are means over polarisations. The film is free-standing and has that mean ε, and the sunlight is AM1.5G. The sphere is far smaller than the wavelength, and a value for a range is a mean over photon energy. The dip is the lowest clear local minimum from 390 to 750 nm, and its place is only rough.", "The lowest plasmon is taken as the first energy at which ε₁ rises through zero with an ε₂ under 2, or under 5 if that zero is sharp. The strongest peak of energy loss can lie far higher. Over 8 eV ε₁ often grazes zero, so the plasmon can be many eV wide, and another zero could have counted. Its energy hasn't been tested against measurement.", "The remaining notes are on the crystal's structure and ground state.", "r²SCAN puts the magnetic metals Cr, Fe and Co too low in energy beside many of their compounds, so one that has been made can seem unstable, most of all where that element is among its competing phases."], "structure": {"cell": {"a": 6.767, "c": 3.488}, "sites": [["Hf", "3f", 0.4091, 0, 0], ["Co", "1a", 0, 0, 0], ["Ni", "2d", "1/3", "2/3", 0.5], ["Al", "3g", 0.7519, 0, 0.5]], "relaxed_in": "r²SCAN", "starting_structure": "a calculated one from the Open Quantum Materials Database"}, "values": {"unscreened_plasma_energy_of_free_electrons_eV": 3.41, "least_unscreened_plasma_energy_over_polarisations_eV": 2.0, "polarisation_of_plasmon_and_onset": "along c", "lowest_plasmon_eV": 16.96, "interband_onset_eV": null, "reflectance_percent": {"450 nm": 53, "550 nm": 58, "633 nm": 58, "650 nm": 58}, "permittivity_at_633_nm": {"ε1": 6.5, "ε2": 32}, "dip_in_reflectance": {"wavelength_nm": 440, "reflectance_percent": 52}, "interband_ε2": {"0.5 eV": 41, "0.75 eV": 29, "1 eV": 17, "1.25 eV": 20, "1.5 eV": 25, "2 eV": 31, "3 eV": 18, "5 eV": 7.6}, "colour_CIELAB": {"L*": 81, "a*": -2, "b*": 3, "C*": 4}, "sunlight_absorbed_by_an_opaque_piece_percent": 44, "daylight_through_a_10_nm_film_percent": 16, "width_of_hyperbolic_range_eV": 0.0, "absorption_of_a_small_sphere_in_water_um2_per_um3": {"400 to 700 nm": 12, "700 to 1350 nm": 3.9}, "mean_interband_ε2_from_800_to_2500_nm": 26}, "ground_state": {"method": "r²SCAN", "program": "dft", "energy_above_hull_meV_per_atom": 23, "magnetic_order": "none"}, "notes_on_the_results": {"notes": ["The free electrons' plasma energy is 3.41 eV (2.0 across c and 5.2 along c). The plasmon is given for light polarised along c, where the crystal conducts best. That polarisation's ε₁ first rises through zero at 1.02 eV, but with an ε₂ of 15 that is too damped to count as a plasmon. The lowest zero that is sharp, or has little loss, is the plasmon at 16.96 eV.", "Up to 8 eV, the mean ε₂ of the transitions between bands has a local peak of 32 at 1.9 eV. For light polarised along c, the ε₂ of the transitions between bands is already over 1 at 0.3 eV, the lowest energy that is looked at, so no onset is given. A clear window, in which it stays under 1 just above the plasmon, is looked for only where the plasmon lies under 5 eV.", "The absorption of a small sphere of it in water has no strong, clear peak between 0.5 and 5 eV, but rises to 63 μm² per μm³ by 5 eV. The sphere's plasmon needs ε₁ near −3.5 and a small ε₂.", "From 5.12 eV to 5.55 eV, ε₁ is negative for one polarisation and positive for another, and that is the widest of several such stretches. But to count as hyperbolic it has to be larger in size than ε₂ in both, and no such range is 0.05 eV wide. Within that stretch it comes nearest at 5.24 eV, where ε is −0.77 + 7.1i across c and 0.76 + 7.0i along c."]}, "run_times": {"this_property": ["r²SCAN single point with independent-particle optics (9 atoms, 637 k-points, 145 bands, k·p interpolation between the k-points): 2.4 min on 4 vCPUs (AMD EPYC)."]}}